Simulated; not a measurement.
{"material": "β-Al₀.₇₅In₀.₂₅GaO₃/β-Ga₂O₃ on β-Al₀.₇₅In₀.₂₅GaO₃(010)", "family": "junctions of β-Ga₂O₃'s alloys", "design": {"substrate": "beta-Al0.75In0.25GaO3", "face": "010", "first": "beta-Al0.75In0.25GaO3", "second": "beta-Ga2O3"}, "junction": "β-Al₀.₇₅In₀.₂₅GaO₃/β-Ga₂O₃ on β-Al₀.₇₅In₀.₂₅GaO₃(010)", "structure": "β-gallia", "substrate": "β-Al₀.₇₅In₀.₂₅GaO₃", "face": "(010)", "method": {"program": "dft", "version": "0.2.0 for most permittivities and relaxations of superlattices", "settings": "PAW at 520 eV. Each layer is relaxed in r²SCAN as a strained bulk crystal. Its band edges are those of a dielectric-dependent hybrid, which is PBE0 with its share of exact exchange set once to the inverse of the layer's electronic permittivity in r²SCAN. r²SCAN adds the shifts from a finer k-mesh and from spin–orbit coupling. The potentials at the atoms of an r²SCAN superlattice line up the two layers, whose middles are held while the interfaces relax, and the barriers are the mean of its two interfaces'."}, "check_against_measurements": {"summary": "The barrier for electrons was compared with 10 measured junctions of β-(Al,Ga)₂O₃ on β-Ga₂O₃ (Bhuiyan et al., 2020, 2021 and 2023; Wakabayashi et al., 2018), each a valence offset from photoemission plus measured gaps, with up to 52% Al, which was rounded to eighths. Its mean error was 0.07 eV in a value and 0.12 eV in a change between two junctions, but nine of the ten come from one laboratory and are uncertain by 0.15 to 0.2 eV, and four are on (100), which isn't offered here since its calculated value depends by up to 0.2 eV on where the alloy's cell is cut. The barrier for holes, on which the type of alignment rests, failed its check, and the face's effect, alloys with In or more Al, other substrates and the gaps are unchecked.", "properties": {"barrier for electrons": {"bar": "met", "least_change_taken_as_resolved": "0.2 eV"}}, "failed": {"barrier for holes": "an error in a change of 0.133 eV, against a bar of 0.06 and 0.125 for predicting no change"}}, "warnings": "An alloy is one small ordered cell, the interfaces are undoped, and the atoms don't vibrate. Whether a layer could be grown, or would relax its strain, separate or take another structure, is untested.", "definitions": "The barrier for electrons is the second layer's conduction edge less the first's, and that for holes is the first's valence edge less the second's. Of the four methods, the last is the result, and the only one that the check against measurements speaks of. The substrate only sets the lattice in the plane. Strain is positive under tension, against a lattice that in an alloy is interpolated linearly between calculated ones.", "barriers_from_the_first_layer_into_the_second_eV": {"r²SCAN": {"electrons": -0.486, "holes": 0.182}, "HSE06": {"electrons": -0.434, "holes": 0.171}, "dielectric-dependent hybrid": {"electrons": -0.518, "holes": 0.021}, "that hybrid with spin–orbit coupling": {"electrons": -0.518, "holes": 0.02}}, "calculated_alignment": "between straddling and staggered, as one barrier is under 0.1 eV", "layers": [{"material": "β-Al₀.₇₅In₀.₂₅GaO₃", "is_an_ordered_model_of_an_alloy": true, "strains_along_the_cell_vectors_in_the_plane_percent": [0.0, 0.0], "principal_strains_in_the_plane_percent": [0.0, 0.0], "strain_along_the_growth_percent": -0.49, "mean_bonds_A": {"In–O": 2.13, "Al–O": 1.947, "Ga–O in tetrahedra": 1.844}, "electronic_permittivity_r2scan": 3.49, "share_of_exact_exchange": 0.287, "orbitals_of_the_edges_r2scan": {"valence": {"O 2p": 0.982, "Ga 3d": 0.01}, "conduction": {"O 2s": 0.294, "O 2p": 0.073, "In 5s": 0.153, "Al 3s": 0.122, "Ga 4s": 0.344, "Ga 4p": 0.009}}, "gap_eV": {"r²SCAN": 3.335, "HSE06": 4.442, "dielectric-dependent hybrid": 5.547, "that hybrid with spin–orbit coupling": 5.548}, "structure_before_relaxing_A": {"symbols": ["O", "O", "O", "O", "O", "O", "O", "O", "O", "O", "O", "O", "In", "Al", "Al", "Al", "Ga", "Ga", "Ga", "Ga"], "cell": [[5.79, 0.0, 0.0], [-2.845791, 11.933369, 0.0], [0.0, 0.0, 3.037]], "positions": [[0.167344, 1.969006, 0.0], [2.767448, 2.064473, 0.0], [0.076518, 5.918951, 0.0], [2.867691, 6.014418, 0.0], [0.176761, 9.868896, 0.0], [2.776865, 9.964363, 0.0], [4.290587, 0.047733, 1.5185], [1.599656, 3.902212, 1.5185], [4.19976, 3.997679, 1.5185], [-1.255551, 7.93569, 1.5185], [1.344553, 8.031157, 1.5185], [-1.346378, 11.885636, 1.5185], [3.004371, 4.057345, 0.0], [-0.060162, 7.876024, 0.0], [1.362733, 1.909339, 1.5185], [1.581476, 10.02403, 1.5185], [4.346929, 1.074003, 0.0], [-1.40272, 10.859366, 0.0], [0.020176, 4.892681, 1.5185], [2.924033, 7.040688, 1.5185]]}, "structure_after_relaxing_A": {"symbols": ["O", "O", "O", "O", "O", "O", "O", "O", "O", "O", "O", "O", "In", "Al", "Al", "Al", "Ga", "Ga", "Ga", "Ga"], "cell": [[5.79, 0.0, 0.0], [-2.845791, 11.933369, 0.0], [0.0, 0.0, 3.022105]], "positions": [[0.161648, 1.794958, -0.0], [2.673943, 1.900248, -0.0], [0.14448, 6.068286, 0.0], [2.919222, 6.204329, 0.0], [0.187159, 9.857999, -0.0], [2.715973, 9.954465, -0.0], [4.26565, -0.07098, 1.511052], [1.460451, 3.779613, 1.511052], [4.383364, 3.977913, 1.511052], [-1.143533, 7.99454, 1.511052], [1.336253, 8.132094, 1.511052], [-1.394857, 11.852549, 1.511052], [2.978129, 4.076707, 0.0], [0.004261, 7.948561, 0.0], [1.295653, 1.781348, 1.511052], [1.540155, 10.031874, 1.511052], [4.304867, 0.977028, -0.0], [-1.437656, 10.811824, -0.0], [0.067707, 5.015073, 1.511052], [2.979221, 7.245262, 1.511052]]}}, {"material": "β-Ga₂O₃", "is_an_ordered_model_of_an_alloy": false, "strains_along_the_cell_vectors_in_the_plane_percent": [-0.33, 0.11], "principal_strains_in_the_plane_percent": [-0.44, 0.4], "strain_along_the_growth_percent": -0.03, "mean_bonds_A": {"Ga–O": 1.997, "Ga–O in tetrahedra": 1.843}, "electronic_permittivity_r2scan": 3.77, "share_of_exact_exchange": 0.265, "orbitals_of_the_edges_r2scan": {"valence": {"O 2p": 0.986, "Ga 4p": 0.005, "Ga 3d": 0.007}, "conduction": {"O 2s": 0.319, "O 2p": 0.01, "Ga 4s": 0.66, "Ga 4p": 0.011}}, "gap_eV": {"r²SCAN": 3.032, "HSE06": 4.18, "dielectric-dependent hybrid": 5.05, "that hybrid with spin–orbit coupling": 5.05}, "structure_before_relaxing_A": {"symbols": ["O", "O", "O", "O", "O", "O", "O", "O", "O", "O", "O", "O", "Ga", "Ga", "Ga", "Ga", "Ga", "Ga", "Ga", "Ga"], "cell": [[5.79, 0.0, 0.0], [-2.845791, 11.933369, 0.0], [0.0, 0.0, 3.039416]], "positions": [[0.167344, 1.969006, 0.0], [2.767448, 2.064473, 0.0], [0.076518, 5.918951, 0.0], [2.867691, 6.014418, 0.0], [0.176761, 9.868896, 0.0], [2.776865, 9.964363, 0.0], [4.290587, 0.047733, 1.519708], [1.599656, 3.902212, 1.519708], [4.19976, 3.997679, 1.519708], [-1.255551, 7.93569, 1.519708], [1.344553, 8.031157, 1.519708], [-1.346378, 11.885636, 1.519708], [3.004371, 4.057345, 0.0], [-0.060162, 7.876024, 0.0], [1.362733, 1.909339, 1.519708], [1.581476, 10.02403, 1.519708], [4.346929, 1.074003, 0.0], [-1.40272, 10.859366, 0.0], [0.020176, 4.892681, 1.519708], [2.924033, 7.040688, 1.519708]]}, "structure_after_relaxing_A": {"symbols": ["O", "O", "O", "O", "O", "O", "O", "O", "O", "O", "O", "O", "Ga", "Ga", "Ga", "Ga", "Ga", "Ga", "Ga", "Ga"], "cell": [[5.79, 0.0, 0.0], [-2.845791, 11.933369, 0.0], [0.0, 0.0, 3.038035]], "positions": [[0.162086, 1.958641, 0.0], [2.771233, 2.069643, 0.0], [0.070101, 5.927325, 0.0], [2.874108, 6.006044, 0.0], [0.172976, 9.863726, 0.0], [2.782123, 9.974728, 0.0], [4.297003, 0.039359, 1.519018], [1.595871, 3.897042, 1.519018], [4.205018, 4.008044, 1.519018], [-1.260809, 7.925326, 1.519018], [1.348338, 8.036327, 1.519018], [-1.352794, 11.89401, 1.519018], [2.997761, 4.069268, 0.0], [-0.053552, 7.864101, -0.0], [1.369343, 1.897417, 1.519018], [1.574866, 10.035952, 1.519018], [4.347691, 1.07233, 0.0], [-1.403482, 10.861039, -0.0], [0.019413, 4.894355, 1.519018], [2.924796, 7.039014, 1.519018]]}}], "superlattice": {"thicknesses_A": {"β-Al₀.₇₅In₀.₂₅GaO₃": 10.6, "β-Ga₂O₃": 10.6}, "atoms_held": [2, 5, 9, 12, 16, 19, 22, 25, 29, 32, 36, 39, 44, 47, 50, 53, 58, 61, 64, 67, 71, 74, 78, 81, 85, 88, 93, 96, 100, 103, 107, 110, 113, 116, 121, 124, 127, 130, 135, 138], "structure_before_relaxing_A": {"symbols": ["O", "O", "O", "O", "O", "O", "O", "O", "O", "O", "O", "O", "O", "O", "O", "O", "O", "O", "O", "O", "O", "O", "O", "O", "O", "O", "O", "O", "O", "O", "O", "O", "O", "O", "O", "O", "O", "O", "O", "O", "O", "O", "In", "In", "In", "In", "Al", "Al", "Al", "Al", "Al", "Al", "Al", "Al", "Al", "Al", "Ga", "Ga", "Ga", "Ga", "Ga", "Ga", "Ga", "Ga", "Ga", "Ga", "Ga", "Ga", "Ga", "Ga", "O", "O", "O", "O", "O", "O", "O", "O", "O", "O", "O", "O", "O", "O", "O", "O", "O", "O", "O", "O", "O", "O", "O", "O", "O", "O", "O", "O", "O", "O", "O", "O", "O", "O", "O", "O", "O", "O", "O", "O", "O", "O", "Ga", "Ga", "Ga", "Ga", "Ga", "Ga", "Ga", "Ga", "Ga", "Ga", "Ga", "Ga", "Ga", "Ga", "Ga", "Ga", "Ga", "Ga", "Ga", "Ga", "Ga", "Ga", "Ga", "Ga", "Ga", "Ga", "Ga", "Ga"], "cell": [[5.79, 0.0, 0.0], [-2.845791, 11.933369, 0.0], [0.0, 0.0, 21.21049]], "positions": [[0.161648, 1.794958, 0.0], [0.161648, 1.794958, 3.022105], [0.161648, 1.794958, 6.04421], [0.161648, 1.794958, 9.066315], [2.673943, 1.900248, 3.022105], [2.673943, 1.900248, 6.04421], [2.673943, 1.900248, 9.066315], [0.14448, 6.068286, 0.0], [0.14448, 6.068286, 3.022105], [0.14448, 6.068286, 6.04421], [0.14448, 6.068286, 9.066315], [2.919222, 6.204329, 3.022105], [2.919222, 6.204329, 6.04421], [2.919222, 6.204329, 9.066315], [0.187159, 9.857999, 0.0], [0.187159, 9.857999, 3.022105], [0.187159, 9.857999, 6.04421], [0.187159, 9.857999, 9.066315], [2.715973, 9.954465, 3.022105], [2.715973, 9.954465, 6.04421], [2.715973, 9.954465, 9.066315], [1.419859, 11.862389, 1.511052], [1.419859, 11.862389, 4.533157], [1.419859, 11.862389, 7.555262], [1.460451, 3.779613, 1.511052], [1.460451, 3.779613, 4.533157], [1.460451, 3.779613, 7.555262], [1.460451, 3.779613, 10.577367], [4.383364, 3.977913, 1.511052], [4.383364, 3.977913, 4.533157], [4.383364, 3.977913, 7.555262], [-1.143533, 7.99454, 1.511052], [-1.143533, 7.99454, 4.533157], [-1.143533, 7.99454, 7.555262], [-1.143533, 7.99454, 10.577367], [1.336253, 8.132094, 1.511052], [1.336253, 8.132094, 4.533157], [1.336253, 8.132094, 7.555262], [-1.394857, 11.852549, 1.511052], [-1.394857, 11.852549, 4.533157], [-1.394857, 11.852549, 7.555262], [-1.394857, 11.852549, 10.577367], [2.978129, 4.076707, 0.0], [2.978129, 4.076707, 3.022105], [2.978129, 4.076707, 6.04421], [2.978129, 4.076707, 9.066315], [0.004261, 7.948561, 3.022105], [0.004261, 7.948561, 6.04421], [0.004261, 7.948561, 9.066315], [1.295653, 1.781348, 1.511052], [1.295653, 1.781348, 4.533157], [1.295653, 1.781348, 7.555262], [1.540155, 10.031874, 1.511052], [1.540155, 10.031874, 4.533157], [1.540155, 10.031874, 7.555262], [1.540155, 10.031874, 10.577367], [4.304867, 0.977028, 0.0], [4.304867, 0.977028, 3.022105], [4.304867, 0.977028, 6.04421], [4.304867, 0.977028, 9.066315], [-1.437656, 10.811824, 3.022105], [-1.437656, 10.811824, 6.04421], [-1.437656, 10.811824, 9.066315], [0.067707, 5.015073, 1.511052], [0.067707, 5.015073, 4.533157], [0.067707, 5.015073, 7.555262], [2.979221, 7.245262, 1.511052], [2.979221, 7.245262, 4.533157], [2.979221, 7.245262, 7.555262], [2.979221, 7.245262, 10.577367], [0.162086, 1.958641, 12.096385], [0.162086, 1.958641, 15.13442], [0.162086, 1.958641, 18.172455], [2.771233, 2.069643, 12.096385], [2.771233, 2.069643, 15.13442], [2.771233, 2.069643, 18.172455], [2.771233, 2.069643, -0.0], [0.070101, 5.927325, 12.096385], [0.070101, 5.927325, 15.13442], [0.070101, 5.927325, 18.172455], [2.874108, 6.006044, 12.096385], [2.874108, 6.006044, 15.13442], [2.874108, 6.006044, 18.172455], [2.874108, 6.006044, -0.0], [0.172976, 9.863726, 12.096385], [0.172976, 9.863726, 15.13442], [0.172976, 9.863726, 18.172455], [2.782123, 9.974728, 12.096385], [2.782123, 9.974728, 15.13442], [2.782123, 9.974728, 18.172455], [2.782123, 9.974728, -0.0], [4.297003, 0.039359, 10.577368], [4.297003, 0.039359, 13.615403], [4.297003, 0.039359, 16.653438], [4.297003, 0.039359, 19.691473], [1.595871, 3.897042, 13.615403], [1.595871, 3.897042, 16.653438], [1.595871, 3.897042, 19.691473], [4.205018, 4.008044, 10.577368], [4.205018, 4.008044, 13.615403], [4.205018, 4.008044, 16.653438], [4.205018, 4.008044, 19.691473], [-1.260809, 7.925326, 13.615403], [-1.260809, 7.925326, 16.653438], [-1.260809, 7.925326, 19.691473], [1.348338, 8.036327, 10.577368], [1.348338, 8.036327, 13.615403], [1.348338, 8.036327, 16.653438], [1.348338, 8.036327, 19.691473], [-1.352794, 11.89401, 13.615403], [-1.352794, 11.89401, 16.653438], [-1.352794, 11.89401, 19.691473], [2.997761, 4.069268, 12.096385], [2.997761, 4.069268, 15.13442], [2.997761, 4.069268, 18.172455], [-0.053552, 7.864101, 12.096385], [-0.053552, 7.864101, 15.13442], [-0.053552, 7.864101, 18.172455], [-0.053552, 7.864101, -0.0], [1.369343, 1.897417, 10.577368], [1.369343, 1.897417, 13.615403], [1.369343, 1.897417, 16.653438], [1.369343, 1.897417, 19.691473], [1.574866, 10.035952, 13.615403], [1.574866, 10.035952, 16.653438], [1.574866, 10.035952, 19.691473], [4.347691, 1.07233, 12.096385], [4.347691, 1.07233, 15.13442], [4.347691, 1.07233, 18.172455], [-1.403482, 10.861039, 12.096385], [-1.403482, 10.861039, 15.13442], [-1.403482, 10.861039, 18.172455], [-1.403482, 10.861039, -0.0], [0.019413, 4.894355, 10.577368], [0.019413, 4.894355, 13.615403], [0.019413, 4.894355, 16.653438], [0.019413, 4.894355, 19.691473], [2.924796, 7.039014, 13.615403], [2.924796, 7.039014, 16.653438], [2.924796, 7.039014, 19.691473]]}, "structure_after_relaxing_A": {"symbols": ["O", "O", "O", "O", "O", "O", "O", "O", "O", "O", "O", "O", "O", "O", "O", "O", "O", "O", "O", "O", "O", "O", "O", "O", "O", "O", "O", "O", "O", "O", "O", "O", "O", "O", "O", "O", "O", "O", "O", "O", "O", "O", "In", "In", "In", "In", "Al", "Al", "Al", "Al", "Al", "Al", "Al", "Al", "Al", "Al", "Ga", "Ga", "Ga", "Ga", "Ga", "Ga", "Ga", "Ga", "Ga", "Ga", "Ga", "Ga", "Ga", "Ga", "O", "O", "O", "O", "O", "O", "O", "O", "O", "O", "O", "O", "O", "O", "O", "O", "O", "O", "O", "O", "O", "O", "O", "O", "O", "O", "O", "O", "O", "O", "O", "O", "O", "O", "O", "O", "O", "O", "O", "O", "O", "O", "Ga", "Ga", "Ga", "Ga", "Ga", "Ga", "Ga", "Ga", "Ga", "Ga", "Ga", "Ga", "Ga", "Ga", "Ga", "Ga", "Ga", "Ga", "Ga", "Ga", "Ga", "Ga", "Ga", "Ga", "Ga", "Ga", "Ga", "Ga"], "cell": [[5.79, 0.0, 0.0], [-2.845791, 11.933369, 0.0], [0.0, 0.0, 21.21049]], "positions": [[0.147495, 1.862238, 0.058053], [0.159218, 1.812501, 3.036153], [0.161648, 1.794958, 6.04421], [0.133865, 1.851597, 9.012367], [2.6735, 1.901561, 3.040368], [2.673943, 1.900248, 6.04421], [2.696501, 1.918346, 9.013074], [0.102293, 5.961736, -0.032123], [0.138346, 6.053038, 3.014633], [0.14448, 6.068286, 6.04421], [0.11167, 6.027382, 9.094231], [2.910256, 6.186157, 3.040424], [2.919222, 6.204329, 6.04421], [2.894229, 6.177704, 9.043435], [0.187339, 9.887734, 0.052481], [0.188317, 9.865097, 3.035439], [0.187159, 9.857999, 6.04421], [0.183399, 9.850926, 9.067055], [2.718231, 9.962224, 3.040997], [2.715973, 9.954465, 6.04421], [2.70754, 9.976561, 9.050231], [1.425917, 11.870151, 1.525544], [1.419859, 11.862389, 4.533157], [1.412907, 11.856291, 7.548559], [1.480676, 3.779661, 1.503331], [1.460451, 3.779613, 4.533157], [1.475827, 3.787313, 7.569244], [1.535597, 3.8658, 10.686405], [4.373178, 3.954731, 1.48735], [4.383364, 3.977913, 4.533157], [4.376963, 3.987655, 7.573858], [-1.175864, 7.99016, 1.582062], [-1.143533, 7.99454, 4.533157], [-1.143215, 7.9858, 7.552348], [-1.203018, 7.96112, 10.52255], [1.340606, 8.12784, 1.574693], [1.336253, 8.132094, 4.533157], [1.332959, 8.124113, 7.553275], [-1.395216, 11.877594, 1.527721], [-1.394857, 11.852549, 4.533157], [-1.397396, 11.858741, 7.554834], [-1.376232, 11.849, 10.572835], [2.994708, 4.079134, -0.051575], [2.98467, 4.073282, 3.015516], [2.978129, 4.076707, 6.04421], [3.001903, 4.075774, 9.118016], [0.010221, 7.940774, 3.043034], [0.004261, 7.948561, 6.04421], [-0.00136, 7.92295, 9.060081], [1.311932, 1.804595, 1.543808], [1.295653, 1.781348, 4.533157], [1.309429, 1.796185, 7.532758], [1.537151, 10.03397, 1.547441], [1.540155, 10.031874, 4.533157], [1.537698, 10.02637, 7.548357], [1.54009, 10.029346, 10.55309], [4.316446, 0.999752, 0.030652], [4.308281, 0.985891, 3.03349], [4.304867, 0.977028, 6.04421], [4.30946, 0.970177, 9.052736], [-1.435995, 10.813406, 3.025871], [-1.437656, 10.811824, 6.04421], [-1.436598, 10.806782, 9.058338], [0.067484, 4.975471, 1.518786], [0.067707, 5.015073, 4.533157], [0.075121, 5.007424, 7.557396], [2.96081, 7.228001, 1.533762], [2.979221, 7.245262, 4.533157], [2.978763, 7.238437, 7.555032], [2.944181, 7.152231, 10.589505], [0.142772, 1.891442, 12.098123], [0.162086, 1.958641, 15.13442], [0.159223, 1.913304, 18.169503], [2.757602, 2.046338, 12.097195], [2.771233, 2.069643, 15.13442], [2.756104, 2.050225, 18.174963], [2.694658, 1.92178, 0.060399], [0.097706, 5.987883, 12.130076], [0.070101, 5.927325, 15.13442], [0.090546, 5.971304, 18.14138], [2.885716, 6.043898, 12.071974], [2.874108, 6.006044, 15.13442], [2.881469, 6.023614, 18.191519], [2.901832, 6.185761, 0.029685], [0.183669, 9.876043, 12.050754], [0.172976, 9.863726, 15.13442], [0.177254, 9.875612, 18.160748], [2.740069, 9.958389, 12.026634], [2.782123, 9.974728, 15.13442], [2.779874, 9.956558, 18.179066], [2.746825, 9.953854, 0.078368], [4.276529, -0.04431, 10.586162], [4.287997, 0.024172, 13.624147], [4.297003, 0.039359, 16.653438], [4.289513, 0.022757, 19.688296], [1.590659, 3.895225, 13.621304], [1.595871, 3.897042, 16.653438], [1.540973, 3.859708, 19.589289], [4.294782, 3.994747, 10.748219], [4.20744, 4.021119, 13.640644], [4.205018, 4.008044, 16.653438], [4.285511, 3.973196, 19.531865], [-1.267156, 7.953006, 13.610994], [-1.260809, 7.925326, 16.653438], [-1.24114, 7.984295, 19.691715], [1.345603, 8.111129, 10.530253], [1.350048, 8.049887, 13.614846], [1.348338, 8.036327, 16.653438], [1.3418, 8.073691, 19.692729], [-1.365022, 11.866526, 13.602783], [-1.352794, 11.89401, 16.653438], [-1.379606, 11.8439, 19.698769], [2.987113, 4.06758, 12.151327], [2.997761, 4.069268, 15.13442], [2.983444, 4.060253, 18.126442], [-0.05197, 7.905379, 12.088539], [-0.053552, 7.864101, 15.13442], [-0.046629, 7.896812, 18.162195], [-0.039083, 7.907259, 0.010221], [1.308686, 1.83813, 10.56234], [1.36033, 1.871685, 13.603421], [1.369343, 1.897417, 16.653438], [1.316791, 1.836051, 19.710455], [1.581231, 10.034044, 13.602869], [1.574866, 10.035952, 16.653438], [1.580955, 10.045995, 19.713996], [4.316874, 1.027513, 12.085187], [4.347691, 1.07233, 15.13442], [4.330465, 1.064871, 18.173603], [-1.430581, 10.824325, 12.086606], [-1.403482, 10.861039, 15.13442], [-1.409774, 10.84902, 18.162771], [-1.427611, 10.834504, 0.022807], [0.03814, 4.969986, 10.61295], [0.020154, 4.905976, 13.614327], [0.019413, 4.894355, 16.653438], [0.031759, 4.937555, 19.644052], [2.925661, 7.047437, 13.614069], [2.924796, 7.039014, 16.653438], [2.937189, 7.123507, 19.671092]]}}, "run_times": ["r²SCAN relaxation of a strained layer in the DFT code, 2 runs (20 atoms): 23 to 53 s each on 16 vCPUs (AMD EPYC, Intel Xeon).", "r²SCAN bands and permittivity of a strained layer in the DFT code, 2 runs (20 atoms): 98 to 137 s each on 16 vCPUs (AMD EPYC, Intel Xeon).", "r²SCAN, HSE06, dielectric-dependent hybrid and spin–orbit levels of a strained layer in the DFT code, 2 runs (20 atoms): 137 to 141 s each on 16 vCPUs (AMD EPYC, Intel Xeon).", "r²SCAN relaxation of the superlattice (140 atoms): 277 s on 16 vCPUs (Intel Xeon)."]}